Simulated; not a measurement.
{"formula": "La4CoSnBi", "space_group": "Cmcm", "property": "orbital make-up of the electronic states", "method": {"name": "r²SCAN, with Löwdin's projections of the states", "program": "our DFT code", "known_error": "In our tests on 61 crystals, our DFT code and VASP agreed within 0.05 eV on a centre and 1 point on a share nine times in ten, but another choice of orbitals often changes a share by 10 to 60% of itself, and typically moves a centre by 0.1 eV, or by 0.3 for an early metal's d and 0.7 for a metal's p."}, "notes": ["Our DFT code projects the states on free atoms' orbitals, made orthogonal by Löwdin's method, and our own script averages over energy, so counts and shares are approximate.", "A shell's centre is the mean energy of the middle 80% of its filled states, over all its element's atoms, and its marks are the means around their 10% and 90% points. Its count includes its share of the bonds, so a formally empty shell has one too.", "Energies are from the Fermi level, and states are counted down to −12 eV, or −17 for La 5d, Sn 5s, Sn 5p, Bi 6s and Bi 6p. A shell may have gaps between its marks, so its centre is a mean and needn't be a level. Weight in a distant band can pull a mark far out, and the centre too.", "Densities of states are of both spins, and are converged to about 5%, except beside narrow peaks and in dips. Those at the Fermi level are averaged over about 0.1 eV, so beside a steep edge they take in its tail.", "The rest of the states lies in shells that aren't named, such as most elements' outer s, or in no orbital, as between the atoms. Most metals' empty p shells aren't projected on, so their neighbours' counts and shares take in part of that weight.", "The d shell of La is wide enough to take in part of the neighbours' states, so its weight in the filled states and at the Fermi level can be too high.", "The f shell of La is empty in the free atom, so its count is mixed in from other states, and its weight in the filled states and at the Fermi level depends much on the projection.", "These states are calculated without spin–orbit coupling, which would split Bi 6p and Sn 5p.", "The remaining notes are on the crystal's structure and ground state.", "r²SCAN puts the magnetic metals Cr, Fe and Co too low in energy beside many of their compounds, so one that has been made can seem unstable, most of all where that element is among its competing phases."], "values": {"filled_shells": {"La 5d": {"electrons_per_atom": 2.1, "centre_eV": -1.95, "lower_mark_eV": -4.5, "upper_mark_eV": -0.5}, "La 4f": {"electrons_per_atom": 0.2, "centre_eV": -1.44, "lower_mark_eV": -2.7, "upper_mark_eV": -0.3}, "Co 3d": {"electrons_per_atom": 7.9, "centre_eV": -2.13, "lower_mark_eV": -2.9, "upper_mark_eV": -1.2}, "Sn 5s": {"electrons_per_atom": 1.4, "centre_eV": -6.81, "lower_mark_eV": -7.0, "upper_mark_eV": -6.2}, "Sn 5p": {"electrons_per_atom": 3.2, "centre_eV": -1.39, "lower_mark_eV": -2.5, "upper_mark_eV": -0.7}, "Bi 6s": {"electrons_per_atom": 1.6, "centre_eV": -10.79, "lower_mark_eV": -10.9, "upper_mark_eV": -10.7}, "Bi 6p": {"electrons_per_atom": 3.8, "centre_eV": -2.34, "lower_mark_eV": -3.2, "upper_mark_eV": -1.4}}, "states_at_the_fermi_level_per_eV_per_atom": 0.47, "mean_states_per_eV_per_atom_in_ranges_from_the_fermi_level": {"−1.5 to 0 eV": 0.75, "−0.3 to 0 eV": 0.37, "0 to 0.3 eV": 0.58, "0 to 1.5 eV": 1.29}, "shares_at_the_fermi_level_percent": {"La 5d": 68, "La 4f": 9, "Co 3d": 7, "Sn 5p": 4, "Bi 6p": 2, "the rest": 10}, "states_at_the_fermi_level_per_eV_per_atom_of_its_element": {"La 5d": 0.56, "La 4f": 0.078, "Co 3d": 0.24, "Sn 5s": 0.006, "Sn 5p": 0.13, "Bi 6s": 0.005, "Bi 6p": 0.051}}, "structure": {"cell": {"a": 7.086, "b": 17.838, "c": 7.092}, "sites": [["La", "4c", 0, 0.0753, 0.25], ["La", "4c", 0, 0.4197, 0.25], ["La", "8d", 0.25, 0.25, 0], ["Co", "4c", 0, 0.2508, 0.25], ["Sn", "4c", 0, 0.8906, 0.25], ["Bi", "4c", 0, 0.6075, 0.25]], "relaxed_in": "r²SCAN", "starting_structure": "a calculated one from the Alexandria database"}, "ground_state": {"method": "r²SCAN", "program": "our DFT code", "energy_above_hull_meV_per_atom": 14, "magnetic_order": "none"}, "notes_on_the_results": {"notes": ["Within 1.5 eV of the Fermi level the density of states, per eV and atom and averaged over about 0.1 eV, is highest (5.64) at the upper end of that range. Within 1.5 eV of the Fermi level it is lowest (0.35) at −0.25 eV."]}, "run_times": {"this_property": ["Our DFT code, r²SCAN single point with density of states (14 atoms, 180 k-points, 10×10×10 k-mesh for the density of states): 1.7 min on 16 vCPUs (AMD EPYC)."]}}